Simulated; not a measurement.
{"series": "A metal's adatom takes a ligand from the terrace and desorbs (the metal and its face: Ti on Ti(0001); the atoms of that element that it already has: 2; its other ligands, which are O atoms: 0; the atoms of that element on the cell's terrace: 4)", "what_changes": "the element that it takes", "about": "These values are gathered from the members' own records, and the series may have further members that aren't given here. A pair of members is compared in the methods that have both. The methods disagree on it if two put it in opposite orders, each by more than any stated margin, and it's otherwise too close to tell if one is within that margin. Signs are counted likewise. A percentage is null where the mean size is within the margin. Agreement between methods doesn't show that they're right.", "quantities": [{"quantity": "the barrier to the ligand's uptake, from the lowest earlier minimum, in eV", "methods_and_checks": ["Plane-wave PAW DFT on slabs in the DFT code, with no zero-point terms. A learned potential proposed the structures, r²SCAN+rVV10 converged them, and any other method is a single point on those. This sort of step hasn't been checked against measurements. In a related check of 14 measured bonds of H, O, Cl and I atoms to metals, r²SCAN+rVV10 overbound by a mean 12% (28% in the four with a halogen), where RPBE erred by 5%. The methods' agreement is therefore also counted without them. Each member's path starts from just one arrangement. So a difference of several tenths of an eV, or as much as a barrier itself, may only reflect the side from which the ligand comes, or a missed path."], "members": [{"member": "F", "note": "Its own record lists a doubt. It counts from a form of the surface 0.14 eV below the prepared one. The barrier's saddle is that of the approach across the terrace, with the new bond's atoms still 4.2 Å apart. The barrier counts from before a move of 4.4 Å to the path's start, whose own saddle wasn't located. ", "r²SCAN+rVV10": 0.78, "rev-vdW-DF2": 0.74}, {"member": "Cl", "note": "Its own record lists a doubt. It counts from a form of the surface 0.12 eV below the prepared one. One of its adsorbed product's ligands still sits in a hollow of the terrace."}, {"member": "Br", "note": "Its own record lists a doubt. It counts from a form of the surface 0.14 eV below the prepared one. One of its adsorbed product's ligands still sits in a hollow of the terrace.", "r²SCAN+rVV10": 0.2, "rev-vdW-DF2": 0.26, "RPBE": 0.27}, {"member": "I", "note": "Its own record lists a doubt. One of its adsorbed product's ligands still sits in a hollow of the terrace.", "r²SCAN+rVV10": 0.14, "rev-vdW-DF2": 0.1, "RPBE": 0.08}]}, {"quantity": "the reaction energy of the ligand's uptake, to the lowest adsorbed product found, in eV", "methods_and_checks": ["Plane-wave PAW DFT on slabs in the DFT code, with no zero-point terms. A learned potential proposed the structures, r²SCAN+rVV10 converged them, and any other method is a single point on those. This sort of step hasn't been checked against measurements. In a related check of 14 measured bonds of H, O, Cl and I atoms to metals, r²SCAN+rVV10 overbound by a mean 12% (28% in the four with a halogen), where RPBE erred by 5%. The methods' agreement is therefore also counted without them."], "members": [{"member": "F", "note": "Its own record lists a doubt. It counts from a form of the surface 0.14 eV below the prepared one.", "r²SCAN+rVV10": 0.66, "rev-vdW-DF2": 0.52, "RPBE": 0.46}, {"member": "Cl", "note": "Its own record lists a doubt. It counts from a form of the surface 0.12 eV below the prepared one. One of its adsorbed product's ligands still sits in a hollow of the terrace.", "r²SCAN+rVV10": 0.18, "RPBE": 0.22}, {"member": "Br", "note": "Its own record lists a doubt. It counts from a form of the surface 0.14 eV below the prepared one. One of its adsorbed product's ligands still sits in a hollow of the terrace.", "r²SCAN+rVV10": 0.08, "RPBE": 0.08}, {"member": "I", "note": "Its own record lists a doubt. One of its adsorbed product's ligands still sits in a hollow of the terrace.", "r²SCAN+rVV10": 0.09, "rev-vdW-DF2": 0.02, "RPBE": 0.03}]}, {"quantity": "the desorption energy of the lowest adsorbed product found, in eV", "methods_and_checks": ["Plane-wave PAW DFT on slabs in the DFT code, with no zero-point terms. A learned potential proposed the structures, r²SCAN+rVV10 converged them, and any other method is a single point on those. This sort of step hasn't been checked against measurements. In a related check of 14 measured bonds of H, O, Cl and I atoms to metals, r²SCAN+rVV10 overbound by a mean 12% (28% in the four with a halogen), where RPBE erred by 5%. The methods' agreement is therefore also counted without them."], "members": [{"member": "F", "note": "Its own record lists a doubt.", "r²SCAN+rVV10": 3.69, "rev-vdW-DF2": 3.85, "RPBE": 2.55}, {"member": "Cl", "note": "Its own record lists a doubt. One of its adsorbed product's ligands still sits in a hollow of the terrace.", "r²SCAN+rVV10": 4.92, "rev-vdW-DF2": 5.08, "RPBE": 3.21}, {"member": "Br", "note": "Its own record lists a doubt. One of its adsorbed product's ligands still sits in a hollow of the terrace.", "r²SCAN+rVV10": 5.23, "rev-vdW-DF2": 5.41, "RPBE": 3.51}, {"member": "I", "note": "Its own record lists a doubt. One of its adsorbed product's ligands still sits in a hollow of the terrace.", "r²SCAN+rVV10": 5.59, "rev-vdW-DF2": 5.9, "RPBE": 3.59}], "agreement": {"margin": 0.03, "all methods but RPBE": {"on_each_member's_sign": {"agree": 4, "disagree": 0}, "on_each_pair's_order": {"agree": 6, "disagree": 0}}, "all methods": {"on_each_member's_sign": {"agree": 4, "disagree": 0}, "on_each_pair's_order": {"agree": 6, "disagree": 0}}, "rev-vdW-DF2 against r²SCAN+rVV10": {"on_each_member's_sign": {"agree": 4, "disagree": 0}, "on_each_pair's_order": {"agree": 6, "disagree": 0}, "mean_difference": 0.203, "mean_absolute_difference_as_percent_of_the_mean_size": 4.2, "mean_absolute_difference_in_changes_between_members_as_percent_of_their_mean_size": 7.8}, "RPBE against r²SCAN+rVV10": {"on_each_member's_sign": {"agree": 4, "disagree": 0}, "on_each_pair's_order": {"agree": 6, "disagree": 0}, "mean_difference": -1.64, "mean_absolute_difference_as_percent_of_the_mean_size": 33.8, "mean_absolute_difference_in_changes_between_members_as_percent_of_their_mean_size": 43.1}}}, {"quantity": "the reaction energy, to the product in the gas, in eV", "methods_and_checks": ["Plane-wave PAW DFT on slabs in the DFT code, with no zero-point terms. A learned potential proposed the structures, r²SCAN+rVV10 converged them, and any other method is a single point on those. This sort of step hasn't been checked against measurements. In a related check of 14 measured bonds of H, O, Cl and I atoms to metals, r²SCAN+rVV10 overbound by a mean 12% (28% in the four with a halogen), where RPBE erred by 5%. The methods' agreement is therefore also counted without them."], "members": [{"member": "F", "note": "Its own record lists a doubt. It counts from a form of the surface 0.14 eV below the prepared one.", "r²SCAN+rVV10": 4.35, "rev-vdW-DF2": 4.37, "RPBE": 3.01}, {"member": "Cl", "note": "Its own record lists a doubt. It counts from a form of the surface 0.12 eV below the prepared one. One of its adsorbed product's ligands still sits in a hollow of the terrace.", "r²SCAN+rVV10": 5.11, "rev-vdW-DF2": 5.23, "RPBE": 3.43}, {"member": "Br", "note": "Its own record lists a doubt. It counts from a form of the surface 0.14 eV below the prepared one. One of its adsorbed product's ligands still sits in a hollow of the terrace.", "r²SCAN+rVV10": 5.31, "rev-vdW-DF2": 5.56, "RPBE": 3.58}, {"member": "I", "note": "Its own record lists a doubt. One of its adsorbed product's ligands still sits in a hollow of the terrace.", "r²SCAN+rVV10": 5.68, "rev-vdW-DF2": 5.91, "RPBE": 3.63}], "agreement": {"margin": 0.03, "all methods but RPBE": {"on_each_member's_sign": {"agree": 4, "disagree": 0}, "on_each_pair's_order": {"agree": 6, "disagree": 0}}, "all methods": {"on_each_member's_sign": {"agree": 4, "disagree": 0}, "on_each_pair's_order": {"agree": 6, "disagree": 0}}, "rev-vdW-DF2 against r²SCAN+rVV10": {"on_each_member's_sign": {"agree": 4, "disagree": 0}, "on_each_pair's_order": {"agree": 6, "disagree": 0}, "mean_difference": 0.155, "mean_absolute_difference_as_percent_of_the_mean_size": 3.0, "mean_absolute_difference_in_changes_between_members_as_percent_of_their_mean_size": 19.1}, "RPBE against r²SCAN+rVV10": {"on_each_member's_sign": {"agree": 4, "disagree": 0}, "on_each_pair's_order": {"agree": 6, "disagree": 0}, "mean_difference": -1.7, "mean_absolute_difference_as_percent_of_the_mean_size": 33.3, "mean_absolute_difference_in_changes_between_members_as_percent_of_their_mean_size": 52.0}}}]}